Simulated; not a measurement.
{"material": "amorphous Hf₃₉Al₂₁La₂₀Ti₂₀ oxide", "nominal_atomic_percent": {"Al": 7.51, "Hf": 13.95, "La": 7.16, "O": 64.22, "Ti": 7.16}, "how_its_cells_were_made": "The learned potential PET-MAD-S 1.6 cooled 6 melts of about 100 atoms (starting temperature 4000 to 4500 K) at 88 to 99 K/ps, with its pressure corrected to DFT's, to 45% of their starting temperature, and then to 300 K in a few ps. VASP, in r²SCAN+rVV10 without spin, then relaxed each glass's atoms and volume at 0 K. Springs kept the hot anions from pairing. So fast a quench leaves more disorder than a real glass has, and the composition may really crystallise or unmix.", "cell": "Number 1 of 6. One cell's values scatter about the glass's.", "atoms_in_the_cell": {"Al": 7, "Hf": 14, "La": 7, "O": 63, "Ti": 7}, "structure": {"method": "A learned potential's quench, last relaxed in r²SCAN+rVV10 by our DFT code.", "cubic_cell_side_angstrom": 10.903, "positions_angstrom": {"Al": [[0.53, 0.11, 7.59], [4.76, 2.52, 3.24], [10.89, 4.32, 5.7], [3.99, 0.39, 1.41], [1.11, 9.06, 0.84], [8.78, 9.34, 8.3], [2.25, 8.97, 6.11]], "Hf": [[0.04, 4.84, 8.97], [3.55, 9.31, 3.41], [6.7, 7.67, 3.43], [1.09, 2.09, 10.48], [2.77, 5.46, 6.37], [3.11, 10.68, 9.46], [4.19, 5.73, 3.05], [1.53, 5.61, 0.54], [4.9, 2.01, 6.8], [9.15, 7.4, 5.45], [2.1, 1.22, 4.61], [6.01, 1.91, 10.67], [9.88, 1.74, 4.61], [5.24, 9.63, 7.27]], "La": [[7.23, 4.3, 4.68], [7.02, 0.14, 4.24], [9.21, 3.15, 1.02], [8.68, 2.16, 7.87], [9.49, 6.98, 1.62], [4.14, 4.51, 9.2], [6.09, 9.0, 10.85]], "O": [[3.31, 6.51, 10.61], [2.67, 0.98, 0.32], [6.04, 0.3, 6.37], [0.78, 3.15, 1.41], [3.65, 0.45, 3.33], [3.11, 1.79, 6.13], [1.76, 9.78, 2.24], [5.44, 6.63, 1.65], [8.64, 2.71, 3.27], [7.77, 8.7, 4.8], [2.9, 4.75, 1.75], [1.1, 6.56, 9.31], [6.98, 9.31, 8.29], [0.69, 3.21, 4.5], [1.52, 0.96, 8.86], [6.36, 5.92, 9.55], [9.04, 4.98, 8.41], [4.93, 0.18, 10.5], [1.88, 4.01, 9.97], [10.71, 8.13, 3.88], [7.7, 6.21, 6.37], [2.8, 7.4, 3.18], [8.28, 6.34, 3.68], [7.5, 0.15, 0.64], [8.41, 1.15, 5.78], [0.41, 1.0, 6.05], [8.91, 9.08, 10.09], [3.98, 9.03, 5.78], [3.0, 2.74, 3.41], [1.86, 7.29, 5.74], [7.55, 8.24, 1.66], [2.56, 5.17, 4.38], [7.81, 2.44, 10.14], [5.45, 6.4, 4.44], [4.11, 4.1, 6.88], [0.54, 1.0, 3.29], [3.43, 6.54, 7.91], [0.86, 7.39, 1.03], [5.54, 9.28, 3.61], [10.33, 1.02, 0.2], [10.45, 5.16, 0.05], [10.64, 5.93, 5.14], [5.64, 2.29, 4.77], [1.9, 9.19, 10.21], [1.78, 9.97, 4.7], [4.14, 0.28, 7.85], [4.19, 8.88, 9.0], [1.65, 9.63, 7.57], [4.21, 9.53, 1.45], [7.91, 5.14, 1.1], [6.82, 3.8, 7.22], [5.26, 1.63, 1.76], [1.08, 4.62, 7.08], [9.5, 8.24, 7.16], [5.44, 3.85, 0.22], [9.44, 3.46, 5.93], [5.17, 2.4, 8.89], [9.76, 10.85, 8.2], [9.38, 10.72, 3.74], [10.33, 9.52, 1.47], [5.41, 4.15, 3.0], [0.58, 5.5, 2.67], [10.55, 2.89, 9.24]], "Ti": [[7.38, 5.36, 7.92], [2.66, 7.55, 9.31], [6.3, 5.42, 0.5], [9.17, 10.48, 0.3], [0.13, 10.07, 3.29], [1.6, 3.83, 2.9], [1.14, 6.81, 4.0]]}}, "density": {"method": "The volume that VASP's r²SCAN+rVV10 gave after the learned potential's quench.", "known_error": "It was 4% from the measured density (root mean square) in 45 oxide glasses and dense films.", "g_per_cm3": 6.41}, "thermal_conductivity": {"method": "Calculated by the harmonic theory of Allen and Feldman, in r²SCAN+rVV10 without spin, by our plane-wave PAW DFT code. That relaxed the cell's atoms again at its volume, to 0.003 eV/Å, and found its force constants by perturbation theory, at 500 eV and Γ. They were interpolated to 4×4×4 wavevectors, with the long-ranged forces of the Born charges. A mode's diffusivity sums its couplings to the others by the heat flux, and we gave that sum's delta function a Gaussian's standard deviation of 1.2 meV, which is four spacings of the lower half of the modes. The modes have Bose–Einstein statistics, and the structure is frozen at every temperature. Anharmonicity, the long free paths of sound waves, any electrons' heat and a film's interfaces are left out.", "known_error": "It usually reads low, and it failed its check on films. For about 55 bulk oxide glasses at room temperature, it gave a median 0.8 of the measured value, and 0.65 to 1.1 for eight in ten. About a quarter of those were measured as diffusivities, which we multiplied by our own heat capacities. For 19 oxide and nitride films the median was 0.8 too, but that range was 0.5 to 1.6, and it predicted the changes between one laboratory's films no better than assuming none. In–Zn and In–Ga–Zn oxides read 0.45 to 0.75, and no oxide of Hf or Zr could be checked. Other temperatures are nearly unchecked, and the cold values can be much lower still, as Si₃N₄'s was at 100 K.", "cautions": ["Some of these results are doubtful; see the notes after them."], "at_300_k_w_per_m_k": 0.765, "along_x_y_and_z_at_300_k_w_per_m_k": [0.779, 0.78, 0.737], "by_temperature_w_per_m_k": {"100 K": 0.377, "150 K": 0.52, "200 K": 0.629, "250 K": 0.708, "300 K": 0.765, "400 K": 0.838, "500 K": 0.879, "600 K": 0.904}, "notes_on_the_results": {"cautions": ["In this cell, some interpolated modes away from Γ are imaginary, and are left out."]}}, "dielectric_response": {"method": "Perturbation theory in r²SCAN+rVV10 by our DFT code, on a shifted 2×2×2 mesh, with the ions' part from the harmonic modes at Γ. One soft mode can dominate that part in a cell.", "known_error": "These weren't themselves checked against measurements. In 356 oxide cells both constants were a median 2% above those of a method in VASP, whose static constant erred by about 25% against measured oxides. That one was 1.6 to 1.8 times too high for five of nine films with much La or Zr, and only 0.4 to 0.6 of the four highest measured constants, those of Nb₂O₅, SrTa₂O₆, LaLuO₃ and a bismuth borate.", "electronic_dielectric_constant": 4.08, "static_dielectric_constant": 17.9, "mean_born_charges_e": {"Al": 2.91, "Hf": 4.86, "La": 4.21, "O": -2.37, "Ti": 4.53}}, "run_times": ["r²SCAN+rVV10 relaxation, perturbation theory with a field and Allen–Feldman sums in our DFT code (98 atoms): 503 s on 16 vCPUs (AMD EPYC)."]}